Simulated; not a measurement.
{"formula": "Ca5Ir3O12", "space_group": "P-62m", "property": "plasma frequency and Fermi velocity", "method": {"name": "r²SCAN", "program": "The DFT code and BoltzTraP2 26.3.1", "known_error": "In our tests on 28 metals, its plasma frequencies missed the measured ones by 13% in the median and were mostly too high, most of all in the magnets Fe and FeSn, at 1.7 and 2.6 times the measured."}, "notes": ["BoltzTraP2 interpolated the bands from 465 irreducible k-points. The sums over the Fermi surface are at 300 K, without spin–orbit coupling. The plasma frequency is Drude's, unscreened. All electrons are taken to have one mean free path λ, which isn't calculated. Correlations that make electrons heavier are left out.", "These are the figures of the magnetic order that is given, and can change much with that order.", "The remaining notes are on the crystal's structure and ground state.", "Without a U, r²SCAN can turn an insulating oxide or halide with moments into a metal.", "The magnetic orders were compared without spin–orbit coupling, which is strong on Ir, and can change which is lowest.", "r²SCAN can give a metal moments that are too large, or that the real one lacks, and can choose the wrong order."], "caution": "Some of these results are doubtful; see the notes after them.", "structure": {"cell": {"a": 9.393, "c": 3.205}, "sites": [["Ca", "2c", "1/3", "2/3", 0], ["Ca", "3f", 0.285, 0, 0], ["Ir", "3g", 0.6683, 0, 0.5], ["O", "3f", 0.538, 0, 0], ["O", "3f", 0.8017, 0, 0], ["O", "6k", 0.2058, 0.4452, 0.5]], "relaxed_in": "r²SCAN", "starting_structure": "a calculated one from the Open Quantum Materials Database"}, "values": {"plasma_frequency_eV": 0.97, "rms_fermi_velocity_1e5_m_per_s": 1.84, "resistivity_times_mean_free_path_1e-16_ohm_m2": 97.7, "lowest_plasma_frequency_eV": 0.05, "highest_plasma_frequency_eV": 1.68, "resistivity_times_mean_free_path_along_best_axis_1e-16_ohm_m2": 32.7, "resistivity_times_mean_free_path_along_worst_axis_1e-16_ohm_m2": null, "spin_polarisation_of_current_percent": -31}, "ground_state": {"method": "r²SCAN", "program": "dft", "energy_above_hull_meV_per_atom": 0, "magnetic_order": "ferrimagnetic", "kind_of_order_is_decided_in_this_method": false}, "notes_on_the_results": {"notes": ["The plasma frequency is 0.05 eV in the ab plane and 1.68 along c, with a root mean square of 0.97.", "The resistivity times λ is 16000 × 10⁻¹⁶ Ω m² in the ab plane and 32.7 along c, with a harmonic mean of 97.7. A product of over 999 isn't given as a value, since it is only rough, and the k-mesh's noise can make it far too low.", "The mean plasma frequency is 0.57 eV for the majority spin and 0.79 eV for the minority spin, which add in squares. In these sums the two spins have 0.04 and 0.09 states per eV and atom, with root-mean-square velocities of 1.91 and 1.81 × 10⁵ m/s. With one relaxation time, the current's spin polarisation is 31%, in favour of the minority spin.", "A plasma frequency under 0.2 eV may be mostly the k-mesh's noise.", "Its free electrons move almost only along one direction. Such a metal often opens a gap by a Peierls distortion, which needs a larger cell or less symmetry than the relaxation allows.", "In this method it has few carriers, whose number rests on a slight overlap of the bands, so these figures are only rough.", "The remaining notes are on the crystal's structure and ground state.", "The magnetic order is undecided, since the lowest states are too close to rank with confidence.", "Spin–orbit coupling takes the ground state's density of states at the Fermi level from 0.15 to 0.20 per eV per atom."]}, "run_times": {"this_property": ["r²SCAN single point with band energies, 5 runs (20 atoms, 576 k-points, spin-polarised): from 3.0 min (bands at 320 k-points) to 4.9 min (bands at 72 k-points) on 16 vCPUs, summing to 19 min.", "BoltzTraP2, band interpolation and Boltzmann transport, 3 runs (20 atoms, 9 bands): from 4 s (72 irreducible k-points) to 5 s (465 irreducible k-points) on 4 vCPUs (AMD EPYC), summing to 13 s.", "Together these used 5.1 vCPU-hours."]}}